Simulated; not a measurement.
{"formula": "Sr3LaIn4", "space_group": "P4/mmm", "property": "relaxed structure and formation energy", "method": {"name": "r²SCAN", "program": "dft", "known_error": "On alloys and other crystals with few anions or none in our tests, it missed measured formation enthalpies by 0.05 eV per atom and volumes by 1.5% on average. Its competing phases and elements may have used any of our builds. Put on one zero, their energies agreed within 0.13 meV per atom in nine of ten, but about one magnetic run in fifty ended in another state."}, "notes": ["A learned potential took the relaxation's first steps, and DFT finished it. No distortion of lower symmetry was looked for, except any that an order of spins or orbitals brings, so the crystal may be unstable against one.", "The hull is built from a list of measured and predicted phases of these elements, in the same method. Most of those were relaxed by a learned potential and then loosely by DFT, which in a few left the potential's cell as it was.", "The states at the Fermi level are averaged over about 0.1 eV.", "A label such as Sr1 counts that element's sites, in the structure's order.", "The formation energy is relative to fcc Sr (ferromagnetic in r²SCAN, unlike the real metal; the moments lower that metal by about 8 meV per Sr atom), double hcp La and tetragonal In.", "Our list of phases has no other structure of this formula, so none was compared."], "values": {"formation_energy_eV_per_atom": -0.562, "energy_above_hull_meV_per_atom": 26, "cohesive_energy_eV_per_atom": 2.93, "band_gap_eV": 0.0, "states_at_fermi_level_per_eV_per_atom": 0.54, "unenhanced_sommerfeld_coefficient_mJ_per_K2_per_mol_of_atoms": 1.27, "density_g_per_cm3": 5.45, "volume_Å3_per_atom": 32.79, "magnetic_order": "none", "dimensions_of_bonding": 3, "is_polar": false, "nearest_neighbours_Å": {"La–In": 3.43, "Sr–In": 3.5}, "neighbours": {"Sr1": "8 In at 3.52 Å and 6 Sr (4 at 4.01 and 2 at 4.13 Å)", "Sr2": "8 In (4 at 3.50 and 4 at 3.52 Å), 5 Sr (4 at 4.01 and 1 at 4.13 Å) and 1 La at 4.03 Å", "La": "8 In at 3.43 Å, 4 La at 4.01 Å and 2 Sr at 4.03 Å", "In1": "8 Sr (4 at 3.50 and 4 at 3.52 Å)", "In2": "4 La at 3.43 Å and 4 Sr at 3.52 Å"}, "shortest_distances_of_other_pairs_Å": {"In–In": 3.88}, "lowest_mixture_of_other_formulas": [{"formula": "SrIn", "space_group": "Fdd2", "share_of_atoms": 0.75, "formation_energy_eV_per_atom": -0.564, "structure_is_from": "the Materials Project"}, {"formula": "LaIn", "space_group": "I4/mmm", "share_of_atoms": 0.25, "formation_energy_eV_per_atom": -0.66, "structure_is_from": "our own calculations"}], "energy_above_that_mixture_meV_per_atom": 26}, "structure": {"cell": {"a": 4.007, "c": 16.335}, "sites": [["Sr", "1a", 0, 0, 0], ["Sr", "2g", 0, 0, 0.2531], ["La", "1b", 0, 0, 0.5], ["In", "2h", 0.5, 0.5, 0.1274], ["In", "2h", 0.5, 0.5, 0.3811]], "relaxed_in": "r²SCAN", "before_relaxation": {"source": "a calculated one from the Alexandria database", "space_group": "P4/mmm", "cell": {"a": 4.016, "c": 16.357}, "sites": [["Sr", "1a", 0, 0, 0], ["Sr", "2g", 0, 0, 0.2519], ["La", "1b", 0, 0, 0.5], ["In", "2h", 0.5, 0.5, 0.1262], ["In", "2h", 0.5, 0.5, 0.3808]]}}, "notes_on_the_results": {"notes": ["The relaxed crystal is itself among the listed phases, one from Alexandria.", "No lower state came from starting with parallel or opposed spins."]}, "run_times": {"relaxation_and_ground_state": ["The learned potential PET-MAD, first guess at the structure, which DFT may not use (8 atoms): 14 s on 4 vCPUs (AMD EPYC).", "r²SCAN single point, 7 runs: from 10 s (8 atoms, 144 k-points, light settings) to 33 s (16 atoms, 72 k-points, spin-polarised, light settings) on 4 vCPUs (AMD EPYC), summing to 2.4 min.", "r²SCAN single point (16 atoms, 72 k-points, spin-polarised, light settings): 18 s on 16 vCPUs (AMD EPYC).", "r²SCAN relaxation (8 atoms, 243 k-points, 5 steps): 11 s on 16 vCPUs (AMD EPYC).", "r²SCAN single point with band energies (8 atoms, 196 k-points, bands at 103 k-points): 7 s on 16 vCPUs (AMD EPYC).", "Together these used 20 vCPU-minutes."]}}